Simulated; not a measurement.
{"formula": "UAm3O7", "space_group": "Cmcm", "property": "electric field gradients and quadrupole couplings", "method": {"name": "r²SCAN+U (U = 1 eV on uranium)", "program": "dft", "known_error": "In our tests on 74 crystals, none a known magnet or with a U, 83 quadrupole couplings lay typically 10% from the measured ones, but small ones can be far off, and in four salts with nearly degenerate d orbitals Fe's Mössbauer splittings were mostly 1.6 to 3 times too large."}, "notes": ["The gradients are for atoms at rest. Vzz is the tensor's principal value of largest size. A coupling is the size of eQVzz/h, for the isotope's tabulated quadrupole moment Q (Stone, IAEA, INDC(NDS)-0833, 2021). A site's number counts its element's sites in the structure's order.", "Spin–orbit coupling is left out, which can move the gradients at and beside U and Am. In our tests it moved some heavy elements' by next to nothing, and Bi's in Bi₂Se₃ by over half.", "The gradients are those of the magnetic state, whose order, uneven filling of the orbitals or slight distortion can give a site a gradient or an asymmetry that the structure's symmetry forbids. Where it makes a site's atoms differ, the largest is given. An NQR line leaves out the hyperfine field of that order, which would split it.", "The remaining notes are on the crystal's structure and ground state.", "Nearly all the compounds of Am from which the hull is built are copies of like elements' compounds, so a missing competing phase is likelier than usual.", "A partly filled 5f shell has several states in r²SCAN, and a calculation can end in one that is up to 0.1 eV per atom above the lowest, with another gap and another ranking of the magnetic orders. In our tests against measurement, r²SCAN bound trivalent americium too weakly, by about 0.8 eV for each Am atom, and tetravalent by 0.4. So it can make americium divalent where it really isn't.", "The ground state's moments on uranium and americium are the spins alone, without the orbital moments that spin–orbit coupling brings. The real moments on uranium and americium, and their order, may be quite different, or they may vanish.", "r²SCAN puts the filled 5f levels of americium too high and the empty ones too low, so the real gap may be much wider than r²SCAN's, as it was by 1.5 to 2 eV in our tests of three dioxides.", "r²SCAN+U can choose the wrong magnetic order, or give one to a crystal that really has none."], "caution": "Some of these results are doubtful; see the notes after them.", "structure": {"cell": {"a": 7.603, "b": 11.005, "c": 7.95}, "sites": [["U", "4a", 0, 0, 0], ["Am", "4b", 0, 0.5, 0], ["Am", "8g", 0.2358, 0.2371, 0.25], ["O", "4c", 0, 0.0858, 0.25], ["O", "4c", 0, 0.3642, 0.25], ["O", "4c", 0, 0.6295, 0.25], ["O", "16h", 0.2124, 0.1237, 0.5288]], "relaxed_in": "r²SCAN+U (U = 1 eV on uranium)", "starting_structure": "a guess, made by putting other elements into another crystal's structure, with its cell estimated from like compounds, by learned potentials and a fit to DFT's volumes"}, "values": {"sites": {"U": {"Vzz_1e21_V_per_m2": null}, "Am1": {"Vzz_1e21_V_per_m2": null}, "Am2": {"Vzz_1e21_V_per_m2": null}, "O1": {"Vzz_1e21_V_per_m2": 1.87, "asymmetry": 0.26, "Vzz_axis": "along b", "isotope": "17O", "quadrupole_coupling_size_MHz": 1.16, "highest_NQR_line_MHz": 0.342}, "O2": {"Vzz_1e21_V_per_m2": -1.43, "asymmetry": 0.39, "Vzz_axis": "along a", "isotope": "17O", "quadrupole_coupling_size_MHz": 0.888, "highest_NQR_line_MHz": 0.259}, "O3": {"Vzz_1e21_V_per_m2": 0.149, "asymmetry": 0.26, "Vzz_axis": "along a", "isotope": "17O", "quadrupole_coupling_size_MHz": 0.092, "highest_NQR_line_MHz": 0.027}, "O4": {"Vzz_1e21_V_per_m2": 1.71, "asymmetry": 0.38, "Vzz_axis": "at 61° to its shortest bond (to U)", "isotope": "17O", "quadrupole_coupling_size_MHz": 1.06, "highest_NQR_line_MHz": 0.31}}}, "ground_state": {"method": "r²SCAN+U", "program": "dft", "energy_above_hull_meV_per_atom": 3, "magnetic_order": "ferromagnetic"}, "notes_on_the_results": {"notes": ["In 10²¹ V/m², Vzz comes out as +75.0 (asymmetry 0.00) at U, −19.8 (asymmetry 0.56) at Am1 and +22.3 (asymmetry 0.81) at Am2. That isn't given as a value, since the f shell may be partly filled, and this calculation can't be relied on for which of its orbitals are filled.", "By Löwdin's projections, O1's p orbital along the axis of Vzz holds 1.59 electrons, and the two across it 1.61 each on average; O2's p orbital along the axis of Vzz holds 1.62 electrons, and the two across it 1.61 each on average; O4's p orbital along the axis of Vzz holds 1.59 electrons, and the two across it 1.61 each on average. These counts move charge from anions to cations, so they compare only between sites with like neighbours, and to about 0.03 electron. In our tests an imbalance of under 0.2 electron followed the gradient poorly.", "Where the asymmetry is near 1, Vzz's sign and axis say little.", "The remaining notes are on the crystal's structure and ground state.", "One compound that might be among its lowest competing phases, U₉AmO₂₀ (structure by analogy, space group P-1, with 30 atoms in its primitive cell), went uncalculated, so the energy above the hull may be too low.", "The electrons with a U may settle in several states, and this is the lowest that a search found in this cell."]}, "run_times": {"this_property": ["r²SCAN+U single point with electric field gradients (22 atoms, 128 k-points, spin-polarised): 99 s on 16 vCPUs (Intel Xeon).", "r²SCAN+U single point (22 atoms, 128 k-points, spin-polarised): 2.1 min on 16 vCPUs (Intel Xeon).", "Together these used 59 vCPU-minutes."]}}